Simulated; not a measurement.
{"formula": "BaSrMnCu2As2O2", "space_group": "I4mm", "property": "plasma frequency and Fermi velocity", "method": {"name": "r²SCAN", "program": "The DFT code and BoltzTraP2 26.3.1", "known_error": "In our tests on 28 metals, its plasma frequencies missed the measured ones by 13% in the median and were mostly too high, most of all in the magnets Fe and FeSn, at 1.7 and 2.6 times the measured."}, "notes": ["BoltzTraP2 interpolated the bands from 335 irreducible k-points. The sums over the Fermi surface are at 300 K, without spin–orbit coupling. The plasma frequency is Drude's, unscreened. All electrons are taken to have one mean free path λ, which isn't calculated. Correlations that make electrons heavier are left out.", "These are the figures of the magnetic order that is given, and can change much with that order.", "The remaining notes are on the crystal's structure and ground state.", "r²SCAN can give a metal moments that are too large, or that the real one lacks, and can choose the wrong order."], "values": {"plasma_frequency_eV": 2.62, "rms_fermi_velocity_1e5_m_per_s": 4.03, "resistivity_times_mean_free_path_1e-16_ohm_m2": 30.8, "lowest_plasma_frequency_eV": 1.11, "highest_plasma_frequency_eV": 3.11, "resistivity_times_mean_free_path_along_best_axis_1e-16_ohm_m2": 22.4, "resistivity_times_mean_free_path_along_worst_axis_1e-16_ohm_m2": 122, "spin_polarisation_of_current_percent": 14}, "structure": {"cell": {"a": 4.087, "c": 18.582}, "sites": [["Ba", "2a", 0, 0, 0], ["Sr", "2a", 0, 0, 0.1901], ["Mn", "2a", 0, 0, 0.6081], ["Cu", "4b", 0, 0.5, 0.338], ["As", "2a", 0, 0, 0.4098], ["As", "2a", 0, 0, 0.7648], ["O", "4b", 0, 0.5, 0.1028]], "relaxed_in": "r²SCAN", "starting_structure": "a calculated one from the Open Quantum Materials Database"}, "ground_state": {"method": "r²SCAN", "program": "dft", "energy_above_hull_meV_per_atom": 15, "magnetic_order": "ferromagnetic"}, "notes_on_the_results": {"notes": ["The plasma frequency is 3.11 eV in the ab plane and 1.11 along c, with a root mean square of 2.62.", "The resistivity times λ is 22.4 × 10⁻¹⁶ Ω m² in the ab plane and 122 along c, with a harmonic mean of 30.8.", "The mean plasma frequency is 1.98 eV for the majority spin and 1.72 eV for the minority spin, which add in squares. In these sums the two spins have 0.18 and 0.10 states per eV and atom, with root-mean-square velocities of 3.78 and 4.45 × 10⁵ m/s. With one relaxation time, the current's spin polarisation is 14%, in favour of the majority spin."]}, "run_times": {"this_property": ["r²SCAN single point with band energies, 5 runs (9 atoms, 576 k-points, spin-polarised): from 25 s (bands at 60 k-points) to 52 s (bands at 320 k-points) on 16 vCPUs (AMD EPYC), summing to 3.3 min.", "BoltzTraP2, band interpolation and Boltzmann transport, 3 runs (9 atoms, 7 bands): from 6 s (60 irreducible k-points) to 6 s (335 irreducible k-points) on 4 vCPUs (AMD EPYC), summing to 18 s.", "Together these used 55 vCPU-minutes."]}}